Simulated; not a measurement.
{"formula": "BaMnSn2Se4", "space_group": "Cmcm", "property": "Mössbauer parameters", "of": {"nucleus": "119Sn"}, "method": {"name": "r²SCAN+rVV10", "program": "dft", "known_error": "In our tests its isomer shifts missed 27 measured ones by 0.12 mm/s on average, and its splittings were typically a quarter off, and too large for tin(II)."}, "notes": ["The parameters are for atoms at rest. Velocities are for the γ ray of 23.87 keV. The splitting has the sign of eQVzz, for the excited level's tabulated quadrupole moment Q of −132 mb (Stone, IAEA, INDC(NDS)-0833, 2021).", "The hyperfine field rests on the calculated magnetic order, leaves out its orbital and dipolar parts, and isn't given as a value. At Sb in Pd₂MnSb it was 15% too large (Phys. Rev. C 13, OSTI 7362589).", "The isomer shift is against CaSnO₃ or SnO₂, from the density at the nucleus by a straight line that is fitted to the measured shifts of 27 sites. How well it ranks similar crystals hasn't been tested.", "Spin–orbit coupling is left out, which can move the gradients at and beside Sn. In our tests it moved some heavy elements' by next to nothing, and Bi's in Bi₂Se₃ by over half.", "The gradients are those of the magnetic state, whose order, uneven filling of the orbitals or slight distortion can give a site a gradient or an asymmetry that the structure's symmetry forbids.", "The remaining notes are on the crystal's structure and ground state.", "Without a U, the gap in r²SCAN+rVV10 of a compound with moments on an open d shell can be several times too narrow.", "r²SCAN+rVV10 can choose the wrong magnetic order, or give one to a crystal that really has none."], "values": {"sites": {"Sn": {"isomer_shift_mm_per_s": 3.85, "quadrupole_splitting_mm_per_s": -0.25, "Vzz_1e21_V_per_m2": 2.95, "asymmetry": 0.29, "Vzz_axis": "towards a neighbouring Se", "contact_hyperfine_field_T": null}}}, "structure": {"cell": {"a": 4.265, "b": 14.354, "c": 14.79}, "sites": [["Ba", "4c", 0, 0.1113, 0.25], ["Mn", "4c", 0, 0.841, 0.25], ["Sn", "8f", 0, 0.3702, 0.0488], ["Se", "4a", 0, 0, 0], ["Se", "4c", 0, 0.4362, 0.25], ["Se", "8f", 0, 0.2718, 0.6214]], "relaxed_in": "r²SCAN+rVV10", "starting_structure": "a calculated one from the Alexandria database"}, "ground_state": {"method": "r²SCAN+rVV10", "program": "dft", "energy_above_hull_meV_per_atom": 85, "magnetic_order": "antiferromagnetic"}, "notes_on_the_results": {"notes": ["At Sn the calculation gives a contact hyperfine field of size 0.2 T.", "By Löwdin's projections, Sn's valence shell holds 1.90 s and 1.69 p electrons, of which the p orbital along the axis of Vzz holds 0.55 electrons, and the two across it 0.57 each on average. These counts move charge from anions to cations, so they compare only between sites with like neighbours, and to about 0.03 electron. In our tests an imbalance of under 0.2 electron followed the gradient poorly. In a few test crystals an s electron was worth about +3.6 mm/s of shift, and a p electron −0.4."]}, "run_times": {"this_property": ["r²SCAN+rVV10 single point with electric field gradients (32 atoms, 48 k-points, spin-polarised): 89 s on 16 vCPUs (AMD EPYC).", "r²SCAN+rVV10 single point (32 atoms, 48 k-points, spin-polarised): 2.0 min on 16 vCPUs (AMD EPYC).", "Together these used 56 vCPU-minutes."]}}